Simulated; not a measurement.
{"material": "amorphous Hf₉₄La₆ oxide", "family": "amorphous high-κ oxides", "design": {"base": "Hf", "second": "La", "second_percent": 6, "third": null, "third_percent": 0, "fourth": null, "fourth_percent": 0, "nitrogen": 0}, "nominal_atomic_percent": {"Hf": 31.65, "La": 2.02, "O": 66.33}, "method": "One cell of this glass, which learned potentials quenched from the melt and DFT then relaxed. One cell's values scatter about the glass's. Springs kept the hot anions from pairing. So fast a quench leaves more disorder than a real glass has, and the composition may really crystallise or unmix. VASP then calculated the cells in r²SCAN+rVV10 at one k-point, without spin. A cell counts as relaxed if no force is over 0.15 eV/Å. A learned potential proposes how the ions follow a strain or a field, and directions in which it slides are pinned. That can leave one cell's modulus a fifth too high. The moduli are Voigt's averages, an upper bound. Neighbours are counted within 1.32 times the cation's usual distance to its three nearest anions, and their means are over the cations. The mean bond length averages each kind of bond's median. The formation energy is from the elements' crystals and molecules, whose runs had their own cutoff and k-meshes, with no correction. The electrons' responses are plain r²SCAN's. The spectrum is of independent electrons on a finer mesh, with the empty bands raised by HSE06's shift. Tauc's line is fitted where α is 30,000 to 200,000 per cm, and no gap is given where it ends well below the cells' lowest transitions. The index is at 633 nm, from ε∞ in a finite field, with that spectrum's dispersion.", "check_against_measurements": {"summary": "Against measurements on dense films and bulk glasses of oxides and oxynitrides, this method's mean error, and its root-mean-square error in a change, were: density 1% low and 5% (45 cases); Young's modulus 18% low and 21% (29 cases); index 1% high and 3% (34 cases); dielectric constant κ 3% low and 37% (76 cases); Tauc gap 13% low and 23% (31 cases, and 1 with no value). Over amorphous materials of all sorts, they were 1% high and 2% for 50 bond lengths, and 1% high and 13% for 53 coordination numbers. No formation energy or thermal conductivity was compared.", "properties": {"density": {"bar": "met", "least_change_taken_as_resolved": "12%"}, "Young's modulus": {"bar": "missed, with an error in a change of 21% (23% among films), against a bar of 11% and 64% for predicting no change", "least_change_taken_as_resolved": "26%"}, "refractive index": {"bar": "missed, with an error in a change of 4.1% among films, against a bar of 3.5% and 19% for predicting no change", "least_change_taken_as_resolved": "7%"}, "dielectric constant κ": {"bar": "missed, with an error in a change of 37% (45% among films), against a bar of 15% and 90% for predicting no change", "least_change_taken_as_resolved": "57%"}, "Tauc gap": {"bar": "missed, with an error in a change of 23%, against a bar of 9% and 39% for predicting no change", "least_change_taken_as_resolved": "26%"}, "mean bond length": {"bar": "missed, with an error in a change of 2.7% among films, against a bar of 2% and 22% for predicting no change", "least_change_taken_as_resolved": "4%"}, "mean coordination number": {"bar": "missed, with an error in a change of 13% (15% among films), against a bar of 10% and 69% for predicting no change", "least_change_taken_as_resolved": "17%"}}}, "atoms_in_the_cell": {"Hf": 32, "La": 2, "O": 67}, "density_g_per_cm3": 9.195, "youngs_modulus_gpa": 137.944, "mean_coordination": 6.559, "mean_bond_length_angstrom": 2.139, "formation_energy_ev_per_atom": -3.755, "bulk_modulus_gpa": 122.186, "shear_modulus_gpa": 52.577, "failures": [], "structure_from_the_learned_potential": {"cubic_cell_side_angstrom": 10.887, "positions_angstrom": {"Hf": [[10.067, 6.868, 5.032], [2.235, 0.253, 2.972], [0.29, 4.276, 7.943], [7.392, 4.432, 3.385], [8.378, 4.696, 0.179], [5.936, 2.084, 9.427], [4.697, 5.751, 1.881], [6.617, 10.406, 4.135], [3.379, 3.634, 8.053], [7.931, 1.668, 1.327], [9.381, 1.791, 8.964], [5.209, 10.419, 1.22], [6.707, 1.928, 6.45], [5.178, 9.559, 7.563], [5.66, 5.846, 9.249], [8.495, 9.48, 6.624], [0.836, 1.922, 5.613], [4.614, 2.402, 3.776], [4.257, 8.249, 4.523], [1.392, 9.385, 5.878], [2.119, 0.26, 8.764], [7.934, 9.66, 9.737], [10.612, 4.335, 2.606], [1.496, 7.809, 2.478], [8.785, 6.333, 7.991], [2.866, 7.112, 7.474], [10.015, 9.933, 3.519], [1.136, 5.472, 0.005], [3.827, 8.32, 10.328], [5.582, 5.081, 5.982], [0.275, 8.235, 9.593], [0.041, 0.212, 0.487]], "La": [[3.103, 2.865, 0.53], [2.294, 5.028, 4.78]], "O": [[3.431, 8.933, 6.399], [1.252, 8.636, 7.788], [0.575, 0.173, 4.45], [8.519, 7.387, 6.199], [6.816, 5.252, 1.562], [9.017, 10.737, 8.191], [5.773, 0.551, 7.88], [6.032, 9.292, 10.635], [1.949, 3.08, 6.764], [8.815, 3.462, 2.065], [3.742, 9.91, 9.021], [4.913, 3.982, 9.823], [3.476, 9.288, 1.146], [7.243, 3.049, 10.787], [10.057, 5.476, 0.894], [9.334, 8.202, 8.543], [3.479, 6.977, 3.026], [1.647, 0.309, 6.817], [7.669, 6.095, 9.82], [10.503, 7.985, 3.335], [0.936, 7.469, 0.626], [8.243, 9.293, 4.181], [9.159, 5.434, 3.879], [1.881, 5.422, 7.173], [4.775, 7.669, 8.482], [4.081, 6.572, 5.666], [4.208, 3.795, 5.233], [6.862, 5.687, 7.5], [7.039, 8.962, 8.017], [4.297, 5.416, 7.767], [2.4, 7.139, 9.502], [6.545, 2.611, 2.887], [10.094, 5.45, 6.664], [1.815, 4.097, 9.439], [1.261, 7.287, 5.438], [5.048, 6.782, 0.089], [7.63, 2.396, 8.156], [10.405, 2.456, 7.17], [7.01, 3.667, 5.352], [5.037, 1.225, 0.129], [10.289, 9.189, 5.688], [5.477, 1.038, 5.009], [9.492, 0.443, 2.193], [10.813, 6.172, 9.182], [2.999, 5.441, 0.792], [7.551, 0.654, 10.26], [1.627, 1.176, 1.333], [5.324, 9.214, 3.1], [0.955, 5.895, 3.069], [9.639, 1.773, 0.124], [5.911, 5.706, 3.996], [0.36, 3.401, 4.32], [6.909, 0.097, 2.178], [1.021, 3.786, 1.217], [9.565, 3.961, 9.258], [0.479, 1.171, 9.454], [5.252, 3.028, 7.437], [3.332, 1.843, 9.063], [4.145, 3.905, 2.471], [5.85, 9.148, 5.629], [7.869, 0.361, 5.747], [2.565, 1.803, 4.273], [0.762, 9.804, 2.125], [4.111, 0.841, 2.519], [9.713, 9.464, 10.734], [2.521, 9.274, 3.997], [1.383, 9.86, 10.206]]}}, "structure_relaxed_by_dft": {"cubic_cell_side_angstrom": 10.844, "positions_angstrom": {"Hf": [[10.041, 6.84, 5.031], [2.227, 0.257, 2.95], [0.283, 4.226, 7.892], [7.353, 4.426, 3.371], [8.356, 4.68, 0.166], [5.904, 2.085, 9.375], [4.687, 5.748, 1.872], [6.605, 10.382, 4.105], [3.361, 3.619, 7.989], [7.89, 1.669, 1.322], [9.305, 1.763, 8.967], [5.19, 10.346, 1.218], [6.713, 1.917, 6.421], [5.161, 9.507, 7.544], [5.621, 5.854, 9.241], [8.426, 9.417, 6.566], [0.782, 1.901, 5.596], [4.571, 2.384, 3.788], [4.264, 8.218, 4.513], [1.392, 9.365, 5.843], [2.11, 0.249, 8.718], [7.915, 9.606, 9.68], [10.56, 4.339, 2.602], [1.527, 7.798, 2.451], [8.751, 6.297, 7.973], [2.827, 7.068, 7.4], [9.964, 9.886, 3.498], [1.123, 5.437, 10.831], [3.697, 8.302, 10.278], [5.569, 5.075, 5.98], [0.279, 8.203, 9.546], [0.045, 0.214, 0.487]], "La": [[3.112, 2.87, 0.532], [2.3, 4.981, 4.733]], "O": [[3.434, 8.917, 6.361], [1.27, 8.664, 7.773], [0.559, 0.164, 4.43], [8.471, 7.33, 6.172], [6.759, 5.235, 1.546], [8.936, 10.697, 8.126], [5.792, 0.529, 7.842], [6.027, 9.276, 10.575], [1.897, 3.034, 6.747], [8.765, 3.473, 2.053], [3.74, 9.896, 8.999], [4.891, 3.979, 9.793], [3.431, 9.238, 1.186], [7.216, 3.044, 10.734], [10.022, 5.482, 0.892], [9.304, 8.177, 8.492], [3.468, 6.953, 3.03], [1.666, 0.321, 6.766], [7.631, 6.105, 9.8], [10.512, 7.963, 3.348], [0.956, 7.438, 0.61], [8.206, 9.221, 4.176], [9.111, 5.438, 3.854], [1.9, 5.34, 7.137], [4.708, 7.65, 8.467], [4.073, 6.546, 5.66], [4.19, 3.767, 5.281], [6.832, 5.656, 7.495], [7.008, 8.872, 7.989], [4.282, 5.401, 7.748], [2.339, 7.068, 9.428], [6.522, 2.587, 2.878], [10.074, 5.425, 6.625], [1.794, 4.057, 9.398], [1.308, 7.248, 5.494], [4.979, 6.806, 0.098], [7.596, 2.416, 8.127], [10.315, 2.424, 7.13], [6.99, 3.66, 5.323], [5.057, 1.204, 0.136], [10.244, 9.126, 5.678], [5.46, 1.03, 5.005], [9.456, 0.452, 2.178], [10.756, 6.147, 9.124], [2.984, 5.414, 0.786], [7.584, 0.668, 10.191], [1.642, 1.174, 1.303], [5.308, 9.179, 3.083], [0.956, 5.891, 3.07], [9.629, 1.814, 0.15], [5.878, 5.718, 3.988], [0.34, 3.397, 4.306], [6.899, 0.07, 2.15], [1.013, 3.771, 1.22], [9.511, 3.961, 9.218], [0.434, 1.096, 9.39], [5.236, 2.992, 7.421], [3.322, 1.83, 9.029], [4.12, 3.911, 2.513], [5.869, 9.117, 5.613], [7.888, 0.387, 5.665], [2.544, 1.816, 4.249], [0.757, 9.772, 2.107], [4.107, 0.838, 2.514], [9.699, 9.427, 10.682], [2.522, 9.245, 3.978], [1.437, 9.79, 10.189]]}}, "run_times": ["melt and quench on the learned potential PET-MAD-S 1.6 (with VASP's single points, to correct its pressure), 6 runs (101 atoms): 5,408 to 8,003 s each on 4 vCPUs (AMD EPYC, Intel Xeon).", "r²SCAN+rVV10 relaxation in VASP, 6 runs (101 atoms): 375 to 3,070 s each on 16 vCPUs (AMD EPYC, Intel Xeon).", "r²SCAN response to a field in VASP, 4 runs (101 atoms): 1,286 to 3,532 s each on 16 vCPUs (AMD EPYC, Intel Xeon).", "r²SCAN+rVV10 force constants in VASP, 4 runs (101 atoms): 771 to 1,307 s each on 16 vCPUs (AMD EPYC, Intel Xeon).", "r²SCAN+rVV10 elastic constants in VASP, with no result: 1,615 s on 16 vCPUs (AMD EPYC).", "HSE06 levels in VASP, 4 runs (101 atoms): 266 to 381 s each on 16 vCPUs (AMD EPYC, Intel Xeon).", "r²SCAN optical spectrum in VASP, 4 runs (101 atoms): 659 to 1,231 s each on 16 vCPUs (AMD EPYC, Intel Xeon).", "r²SCAN+rVV10 elastic constants in VASP, 5 runs (101 atoms): 1,095 to 2,340 s each on 16 vCPUs (AMD EPYC, Intel Xeon)."]}